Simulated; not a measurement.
{"formula": "La4N2Te3", "space_group": "C2/m", "property": "electric field gradients and quadrupole couplings", "method": {"name": "r²SCAN+rVV10", "program": "dft", "known_error": "In our tests on 74 crystals, 83 quadrupole couplings of various elements lay typically 10% from the measured ones, and within 25% four times in five, though small ones can be far off."}, "notes": ["The gradients are for atoms at rest. Vzz is the tensor's principal value of largest size. A coupling is the size of eQVzz/h, for the isotope's tabulated quadrupole moment Q (Stone, IAEA, INDC(NDS)-0833, 2021). A site's number counts its element's sites in the structure's order.", "Spin–orbit coupling is left out, which can move the gradients at and beside Te. In our tests it moved some heavy elements' by next to nothing, and Bi's in Bi₂Se₃ by over half.", "The remaining notes are on the crystal's structure and ground state.", "Without spin–orbit coupling, a narrow gap in r²SCAN+rVV10 of a compound of Sb, Te, Hg or Tl can be too wide as well as too narrow.", "With spin–orbit coupling a gap in r²SCAN+rVV10 is usually too narrow, so it needn't be nearer the real one than the gap without."], "caution": "The crystal's structure or ground state is in some doubt; see the notes after the results.", "values": {"sites": {"La1": {"Vzz_1e21_V_per_m2": 14.6, "asymmetry": 0.32, "isotope": "139La", "quadrupole_coupling_size_MHz": 72.7, "highest_NQR_line_MHz": 15.4}, "La2": {"Vzz_1e21_V_per_m2": -7.71, "asymmetry": 0.41, "isotope": "139La", "quadrupole_coupling_size_MHz": 38.4, "highest_NQR_line_MHz": 8.09}, "N": {"Vzz_1e21_V_per_m2": -1.65, "asymmetry": 0.47, "Vzz_axis": "at 14° to its shortest bond (to La)", "isotope": "14N", "quadrupole_coupling_size_MHz": 0.816, "highest_NQR_line_MHz": 0.708}, "Te1": {"Vzz_1e21_V_per_m2": 7.48, "asymmetry": 0.28}, "Te2": {"Vzz_1e21_V_per_m2": 4.04, "asymmetry": 0.27}}}, "structure": {"cell": {"a": 14.354, "b": 4.306, "c": 9.781, "beta": 121.31}, "sites": [["La", "4i", 0.1255, 0, 0.4139], ["La", "4i", 0.3086, 0, 0.8628], ["N", "4i", 0.3066, 0, 0.6359], ["Te", "2a", 0, 0, 0], ["Te", "4i", 0.3863, 0, 0.2783]], "relaxed_in": "r²SCAN+rVV10", "starting_structure": "a calculated one from the Alexandria database"}, "ground_state": {"method": "r²SCAN+rVV10", "program": "dft", "energy_above_hull_meV_per_atom": 33, "magnetic_order": "none"}, "notes_on_the_results": {"notes": ["By Löwdin's projections, N's p orbital along the axis of Vzz holds 1.37 electrons, and the two across it 1.35 each on average. These counts move charge from anions to cations, so they compare only between sites with like neighbours, and to about 0.03 electron. In our tests an imbalance of under 0.2 electron followed the gradient poorly.", "The remaining notes are on the crystal's structure and ground state.", "The crystal lies 33 meV per atom above another structure of this formula, one from the Materials Project in space group Pnma."]}, "run_times": {"this_property": ["r²SCAN+rVV10 single point with electric field gradients (9 atoms, 144 k-points): 26 s on 4 vCPUs (AMD EPYC).", "r²SCAN+rVV10 single point (9 atoms, 144 k-points): 29 s on 4 vCPUs (AMD EPYC).", "Together these used 3.7 vCPU-minutes."]}}